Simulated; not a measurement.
{"formula": "SrCaSn(PO4)2", "space_group": "P2_1/m", "property": "refractive index and optical absorption", "method": {"name": "r²SCAN by independent particles, moved to HSE06's gap, without excitons, local fields, phonons or spin–orbit coupling", "program": "dft", "known_error": "In our tests on 54 crystals with direct gaps over 1.2 eV, it missed the refractive index measured below the gap by 3% on average, while Abbe numbers were about a quarter too high, and absorption near the edge was often only half the measured."}, "notes": ["Local fields would lower the index and the absorption most for light polarised perpendicular to its layers. In our tests on four layered semiconductors, that index less the one within the layers was 0.2 to 0.6 too high, so a large birefringence may be half the real one, and a small one many times too small or of the wrong sign.", "Coordinates of k are in the reciprocal axes of the conventional cell.", "The remaining notes are on the crystal's structure and ground state.", "The gap in r²SCAN is typically 20 to 30% too narrow, by our tests."], "structure": {"cell": {"a": 6.633, "b": 5.349, "c": 11.044, "beta": 106.62}, "sites": [["Sr", "2e", 0.2204, 0.25, 0.4533], ["Ca", "2e", 0.5891, 0.25, 0.8012], ["Sn", "2e", 0.857, 0.25, 0.1258], ["P", "2e", 0.0153, 0.25, 0.7379], ["P", "2e", 0.5936, 0.25, 0.3076], ["O", "2e", 0.2466, 0.25, 0.8149], ["O", "2e", 0.4737, 0.25, 0.1661], ["O", "2e", 0.8314, 0.25, 0.3124], ["O", "2e", 0.9683, 0.25, 0.5951], ["O", "4f", 0.0966, 0.5206, 0.2195], ["O", "4f", 0.4593, 0.5163, 0.6271]], "relaxed_in": "r²SCAN", "starting_structure": "a calculated one from the Materials Project"}, "values": {"refractive_index_at_long_wavelengths": 1.74, "electronic_permittivity": 3.02, "refractive_index_at_589_nm": 1.76, "refractive_index_at_589_nm_by_polarisation": {"at 53° from c": 1.75, "at 37° from a": 1.77, "along b": 1.77}, "birefringence_at_long_wavelengths": 0.015, "birefringence_at_589_nm": 0.018, "abbe_number": 40, "onset_of_direct_absorption_at_1_per_μm_eV": 5.6, "onset_above_band_gap_eV": 0.0, "onset_of_direct_absorption_at_10_per_μm_eV": 5.61, "direct_absorption_at_589_nm_per_μm": 0, "efficiency_of_an_ideal_solar_cell_0.5_μm_thick_by_direct_absorption_percent": 0.0}, "ground_state": {"method": "r²SCAN", "program": "dft", "energy_above_hull_meV_per_atom": 34, "magnetic_order": "none"}, "notes_on_the_results": {"notes": ["Every transition is moved up by 0.74 eV, which makes the least direct gap 5.60 eV, as in HSE06. That is also its band gap.", "The transition across r²SCAN's least direct gap, at the zone-boundary point k = (0.5, 0.5, −0.5), is allowed: its Kane energy 2|p|²/m is 1.58 eV, as a mean over polarisations. Several states lie at each end, and the Kane energy is summed over those at one end.", "Some polarisation reaches 1 per μm at 5.60 eV, and at 5.79 eV all of them do, a spread of 0.19 eV. The first polarisation lies at 12° from b and the last at 32° from c, 89° apart.", "Up to 13 eV, the mean ε₂, smoothed by 0.1 eV, has peaks of 2.3 at 5.9 eV, 2.9 at 7.4 eV, 2.7 at 9.8 eV and 2.8 at 11.5 eV.", "The onsets share the error of HSE06's gap. In our tests on crystals other than halides to which it gave 4 to 6 eV, HSE06 missed 14 measured band gaps by 0.4 eV on average, nearly always too narrow, and 28 edges of absorption by as much, either way.", "The remaining notes are on the crystal's structure and ground state.", "The crystal's relaxation began in space group P-1 with 26 atoms in the primitive cell, and ended within 0.03 Å of the higher symmetry of space group P2_1/m."]}, "run_times": {"this_property": ["HSE06 single point with band energies (26 atoms, 18 k-points, bands at 7 k-points): 28 s on 16 vCPUs (AMD EPYC).", "r²SCAN single point with independent-particle optics (26 atoms, 48 k-points, 24-point k-mesh for the optics, 192 bands, k·p interpolation between the k-points): 32 s on 16 vCPUs (AMD EPYC).", "r²SCAN single point with independent-particle optics (26 atoms, 48 k-points, 1 k-point for the optics, 70 empty bands): 21 s on 16 vCPUs (AMD EPYC).", "Together these used 22 vCPU-minutes."]}}